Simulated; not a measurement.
{"formula": "EuCuOSe", "space_group": "P4/nmm", "property": "surface energy and work function", "of": {"face": "(1 0 0)", "termination": "EuCuOSe, with EuCuOSe at 1.98 Å beneath it as cut"}, "method": {"name": "r²SCAN on a slab", "program": "dft", "known_error": "In our r²SCAN tests on four faces of Fe and Ni, work functions were 0.25 to 1.0 eV too low, and Fe's mean surface energy matched measurement; other magnets' are untested."}, "notes": ["The slab was started in the crystal's magnetic order, and no other was tried at the face.", "Its f electrons can settle in other orbitals than the crystal's, which isn't checked directly. In our tests that moved a metal's surface energy by about 0.1 J/m², and made an oxide's far too high.", "The surface stress is rough: in our test on one face of a metal, it went from 0.8 to 1.9 N/m with the mesh and the thickness.", "The moments are sizes, for each element's outermost atoms, however deep those lie. Each is within a sphere whose radius is about 0.4 of its atom's shortest bond, so a change in that bond at the face changes the value by that alone.", "The cut breaks 11.3 Eu–Se (3.35 Å), 5.6 Cu–Cu (2.80 Å), 5.6 Cu–Se (2.48 Å) and 5.6 Eu–O (2.29 Å) bonds per nm², for the two new faces together.", "The slab is bare and stoichiometric. A learned potential (PET-OMat) chose its cut and starting positions, from which r²SCAN relaxed it. A reconstruction may have been missed, and no other thickness was tried.", "The remaining notes are on the crystal's structure and ground state.", "r²SCAN can make the volume of a compound of divalent Eu 5% too small. It also binds trivalent Eu too weakly, by about 0.6 eV for each Eu atom beyond its usual error, in our test against measurement.", "r²SCAN can choose the wrong magnetic order in a metal."], "caution": "The crystal's structure or ground state is in some doubt; see the notes after the results.", "structure": {"origin_choice": 2, "cell": {"a": 3.964, "c": 8.943}, "sites": [["Eu", "2c", 0.25, 0.25, 0.3719], ["Cu", "2a", 0.75, 0.25, 0], ["O", "2b", 0.75, 0.25, 0.5], ["Se", "2c", 0.25, 0.25, 0.8338]], "relaxed_in": "r²SCAN", "starting_structure": "a calculated one from the Materials Project", "slab": {"atoms": 24, "thickness_A": 11.9, "surface_cell": {"a": 3.96, "b": 8.94, "gamma": 90.0}}}, "values": {"surface_energy_J_per_m2": 0.76, "work_function_eV": 4.52, "tensile_surface_stress_averaged_over_directions_N_per_m": 0.2, "outer_atoms_move_out_from_slab_middle_A": {"Eu": -0.14, "Cu": -0.55, "O": 0.12, "Se": 0.09}, "moment_within_spheres_of_topmost_atoms_μB": {"Eu": 6.16}, "their_moment_within_spheres_in_the_crystal_μB": {"Eu": 6.14}}, "ground_state": {"method": "r²SCAN", "program": "dft", "energy_above_hull_meV_per_atom": 0, "magnetic_order": "ferromagnetic", "kind_of_order_is_decided_in_this_method": false}, "notes_on_the_results": {"notes": ["The remaining notes are on the crystal's structure and ground state.", "Its Eu has a moment of about 6 μB, which marks it as trivalent, or nearly so. The real trivalent ion has no moment in its ground state, since its orbital moment, which is left out here, cancels its spin. r²SCAN also puts its one empty majority-spin 4f level at or just above the Fermi level, which closes any real gap or makes it far too narrow.", "The magnetic order is undecided, since the lowest states are too close to rank with confidence.", "r²SCAN puts europium's filled 4f states too high, which often closes a gap, and then makes its magnetic order unreliable. In that functional the crystal's electrons nearly fill whole bands, so the real one may well be a semiconductor."]}, "run_times": {"this_property": ["The learned potential PET-OMat, first guess at the structure, which DFT may not use (8 atoms): 10 s on 4 vCPUs (AMD EPYC).", "The learned potential PET-OMat, screening and relaxations of candidate slabs, 3 runs (at most 96 atoms): from 32 s (1 face) to 2.7 min (12 faces) on 16 vCPUs, summing to 3.9 min.", "r²SCAN relaxation in a fixed cell, 5 runs (spin-polarised, cell with vacuum): from 37 s (16 atoms, 100 k-points, 4 steps) to 2.2 min (32 atoms, 40 k-points, 5 steps) on 16 vCPUs (AMD EPYC), summing to 8.1 min.", "r²SCAN single point, 10 runs (spin-polarised): from 20 s (8 atoms, 1,568 k-points) to 2.1 min (32 atoms, 98 k-points, cell with vacuum) on 16 vCPUs (AMD EPYC), summing to 11 min.", "Together these used 6.2 vCPU-hours.", "These runs were for 5 cuts of its faces together."]}}